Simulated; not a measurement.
{"material": "amorphous Al₅₁Si₂₉Ca₂₀ oxide", "nominal_atomic_percent": {"Al": 20.04, "Ca": 7.86, "O": 60.71, "Si": 11.39}, "how_its_cells_were_made": "The learned potential PET-MAD-S 1.6 cooled 6 melts of about 100 atoms (starting temperature 3600 to 4200 K) at 79 to 92 K/ps, with its pressure corrected to DFT's, to 45% of their starting temperature, and then to 300 K in a few ps. VASP, in r²SCAN+rVV10 without spin, then relaxed each glass's atoms and volume at 0 K. Springs kept the hot anions from pairing. So fast a quench leaves more disorder than a real glass has, and the composition may really crystallise or unmix.", "cell": "Number 6 of 6. One cell's values scatter about the glass's.", "atoms_in_the_cell": {"Al": 20, "Ca": 8, "O": 60, "Si": 11}, "structure": {"method": "A learned potential's quench, last relaxed in r²SCAN+rVV10 by our DFT code.", "cubic_cell_side_angstrom": 10.828, "positions_angstrom": {"Al": [[4.18, 5.55, 6.26], [7.6, 10.58, 5.73], [3.91, 7.62, 2.06], [0.18, 0.63, 2.47], [0.36, 8.78, 0.62], [5.32, 1.83, 9.27], [1.48, 10.82, 5.28], [1.15, 0.72, 10.71], [9.38, 5.92, 8.52], [4.75, 4.87, 9.09], [5.61, 0.41, 1.41], [2.58, 10.43, 2.37], [3.59, 0.13, 7.01], [7.12, 2.59, 1.85], [1.14, 9.38, 8.31], [0.37, 5.96, 4.4], [2.81, 7.34, 10.1], [4.79, 3.7, 3.72], [8.46, 6.46, 5.67], [5.65, 9.76, 7.95]], "Ca": [[7.94, 9.7, 2.77], [3.37, 2.69, 0.91], [6.54, 3.36, 6.31], [10.12, 3.91, 1.08], [2.03, 3.01, 5.14], [8.51, 8.78, 8.47], [3.09, 8.31, 5.44], [6.25, 5.44, 1.48]], "O": [[10.51, 8.92, 7.33], [3.51, 5.83, 9.68], [4.86, 0.52, 8.26], [3.07, 3.68, 3.06], [6.24, 10.46, 4.6], [9.45, 8.4, 1.14], [3.72, 5.88, 1.83], [4.02, 4.11, 5.34], [8.39, 6.77, 7.35], [2.63, 6.29, 6.74], [4.4, 0.41, 2.73], [10.14, 2.93, 4.48], [1.63, 0.71, 3.57], [9.31, 7.14, 9.8], [0.76, 4.88, 5.73], [5.97, 5.1, 3.84], [0.22, 5.98, 8.08], [3.15, 8.87, 2.97], [0.06, 1.59, 1.02], [2.62, 0.5, 0.84], [0.75, 9.91, 1.88], [1.81, 6.1, 3.49], [9.61, 0.56, 3.51], [8.35, 4.69, 5.38], [5.33, 5.04, 7.46], [5.56, 7.46, 2.77], [8.66, 5.67, 1.13], [6.19, 9.65, 1.06], [7.89, 3.0, 0.3], [10.13, 7.17, 5.24], [0.16, 1.01, 5.8], [4.43, 9.35, 6.86], [6.77, 2.63, 8.66], [0.47, 10.01, 9.95], [4.02, 3.11, 9.16], [0.84, 9.19, 4.93], [6.16, 8.85, 9.32], [1.89, 4.0, 7.85], [7.37, 7.24, 4.6], [3.58, 0.24, 5.16], [7.04, 7.39, 0.36], [1.73, 1.88, 9.51], [1.94, 10.31, 7.0], [8.27, 1.39, 5.65], [8.93, 9.49, 5.25], [5.5, 3.3, 2.05], [4.34, 8.01, 0.31], [10.03, 5.21, 3.38], [2.95, 1.85, 7.07], [7.22, 10.15, 7.33], [6.18, 4.69, 10.11], [1.47, 4.41, 1.25], [5.39, 2.14, 4.54], [7.09, 0.91, 2.16], [8.72, 4.4, 9.06], [4.79, 6.89, 5.28], [8.18, 3.46, 2.91], [2.4, 8.35, 8.79], [5.23, 1.41, 0.08], [1.6, 7.59, 0.51]], "Si": [[9.09, 4.1, 4.04], [8.68, 7.1, 0.47], [1.36, 5.37, 7.17], [9.71, 1.42, 4.9], [5.88, 8.48, 0.02], [5.92, 6.69, 4.15], [7.45, 3.7, 9.74], [2.57, 2.66, 8.4], [2.41, 5.07, 2.36], [4.95, 0.6, 4.28], [10.32, 8.77, 5.71]]}}, "density": {"method": "The volume that VASP's r²SCAN+rVV10 gave after the learned potential's quench.", "known_error": "It was 4% from the measured density (root mean square) in 45 oxide glasses and dense films.", "g_per_cm3": 2.79}, "thermal_conductivity": {"method": "Calculated by the harmonic theory of Allen and Feldman, in r²SCAN+rVV10 without spin, by our plane-wave PAW DFT code. That relaxed the cell's atoms again at its volume, to 0.003 eV/Å, and found its force constants by perturbation theory, at 500 eV and Γ. They were interpolated to 4×4×4 wavevectors, with the long-ranged forces of the Born charges. A mode's diffusivity sums its couplings to the others by the heat flux, and we gave that sum's delta function a Gaussian's standard deviation of 1.4 meV, which is four spacings of the lower half of the modes. The modes have Bose–Einstein statistics, and the structure is frozen at every temperature. Anharmonicity, the long free paths of sound waves, any electrons' heat and a film's interfaces are left out.", "known_error": "It usually reads low, and it failed its check on films. For about 55 bulk oxide glasses at room temperature, it gave a median 0.8 of the measured value, and 0.65 to 1.1 for eight in ten. About a quarter of those were measured as diffusivities, which we multiplied by our own heat capacities. For 19 oxide and nitride films the median was 0.8 too, but that range was 0.5 to 1.6, and it predicted the changes between one laboratory's films no better than assuming none. In–Zn and In–Ga–Zn oxides read 0.45 to 0.75, and no oxide of Hf or Zr could be checked. Other temperatures are nearly unchecked, and the cold values can be much lower still, as Si₃N₄'s was at 100 K.", "at_300_k_w_per_m_k": 1.01, "along_x_y_and_z_at_300_k_w_per_m_k": [0.994, 0.971, 1.06], "by_temperature_w_per_m_k": {"100 K": 0.474, "150 K": 0.682, "200 K": 0.828, "250 K": 0.932, "300 K": 1.01, "400 K": 1.11, "500 K": 1.17, "600 K": 1.2}}, "dielectric_response": {"method": "Perturbation theory in r²SCAN+rVV10 by our DFT code, on a shifted 2×2×2 mesh, with the ions' part from the harmonic modes at Γ. One soft mode can dominate that part in a cell.", "known_error": "These weren't themselves checked against measurements. In 356 oxide cells both constants were a median 2% above those of a method in VASP, whose static constant erred by about 25% against measured oxides. That one was 1.6 to 1.8 times too high for five of nine films with much La or Zr, and only 0.4 to 0.6 of the four highest measured constants, those of Nb₂O₅, SrTa₂O₆, LaLuO₃ and a bismuth borate.", "electronic_dielectric_constant": 2.61, "static_dielectric_constant": 7.84, "mean_born_charges_e": {"Al": 2.63, "Ca": 2.4, "O": -1.76, "Si": 3.09}}, "run_times": ["r²SCAN+rVV10 relaxation, perturbation theory with a field and Allen–Feldman sums in our DFT code (99 atoms): 254 s on 16 vCPUs (AMD EPYC)."]}